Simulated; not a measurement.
{"formula": "IrV3O9", "space_group": "C2/c", "property": "point defect", "of": {"defect": "interstitial Ir"}, "method": {"name": "r²SCAN supercell at one k-point, searched from several starting structures in PBEsol, corrected for its size, and set against HSE06's band edges", "program": "VASP 6.6.1, with our DFT code for the band edges and the permittivity, and pydefect 0.10.1 for the correction"}, "notes": ["Charges from +3 to −1 were calculated, in a supercell of 78 atoms whose images lie 10.1 Å apart. There, at one mean-value k-point, away from Γ, VASP relaxed eleven defect structures with PBEsol, and then, with r²SCAN, the best at each charge that the defect held. A relaxation stops, often at its first step in the second functional, once it is predicted to gain under 4 meV more in the first or 8 meV in the second, and that gain is counted. One that runs out of steps may have up to 50 meV left. The size correction (after Kumagai and Oba) uses a static permittivity of 10.7 to 13.1 by axis.", "The band edges are HSE06's, by our DFT code, 1.7 eV apart. Aligned by the mean electrostatic potential, HSE06's valence-band top lies 0.53 eV below r²SCAN's, and its conduction-band bottom 0.40 eV above r²SCAN's, whose gap is 0.73 eV with the supercell's settings. These values leave out spin–orbit coupling, which narrows the ground state's gap by 0.07 eV. Unless it is said below, a deep level stays put while those edges move, so its depth changes by that edge's shift.", "Each charge's spin was chosen at a k-point that splits degenerate levels, and in PBEsol unless another came close there, so a higher one may be the true one. Only its likeliest places were calculated, so a lower one may have been missed. Only the nearest neighbours are listed, so longer bonds may be left out."], "caution": "Some of these results are doubtful; see the notes after them.", "structure": {"cell": {"a": 14.072, "b": 6.981, "c": 10.053, "beta": 126}, "sites": [["Ir", "4c", 0.25, 0.25, 0], ["V", "4e", 0, 0.4746, 0.25], ["V", "8f", 0.1221, 0.1002, 0.1814], ["O", "4a", 0, 0, 0], ["O", "8f", 0.0732, 0.327, 0.1953], ["O", "8f", 0.1026, 0.3922, 0.9095], ["O", "8f", 0.1619, 0.0392, 0.8418], ["O", "8f", 0.2314, 0.1254, 0.1613]], "relaxed_in": "r²SCAN", "starting_structure": "a calculated one from the Alexandria database"}, "values": {"stable_charges": null, "transition_levels": null, "formation_energy_with_fermi_level_at_valence_band_top_eV": null, "formation_energy_with_fermi_level_in_mid_gap_eV": null}, "ground_state": {"method": "r²SCAN", "program": "our DFT code", "energy_above_hull_meV_per_atom": 4, "magnetic_order": "none"}, "notes_on_the_results": {"notes": ["The defect's levels aren't settled, since at a charge of −1 the whole cell rearranged. Started from the same rearrangement, the perfect supercell gains nothing that matters in PBEsol, so the rearrangement is the defect's own, and reaches too far for this cell.", "The study goes on without counting those runs of the defect, so none of the numbers below is settled. As the Fermi level rises through the gap, the defect's charge goes from +1 to 0. (+1/0) lies 0.92 eV above the valence-band top and 0.75 eV below the conduction-band bottom.", "At a charge of +1, it has 4 O at 2.03 to 2.14 Å, and 4 O atoms have moved 0.7 to 0.8 Å off their sites. At a charge of 0, with one unpaired electron and 43% of the atoms' spin on one V, it has 4 O at 2.03 to 2.13 Å, and 4 O atoms have moved 0.6 to 0.8 Å off their sites.", "Formation energy, not settled: 3.16 eV with the Fermi level in mid-gap (2.33 eV at the valence-band top and 3.25 eV at the conduction-band bottom), under the conditions of growth that favour the defect most, with a chemical potential, counted from the element at 0 K, of −0.04 eV for Ir, in equilibrium with solid IrO₂ from the Materials Project, solid V₂O₅ from our own calculations and solid V₆O₁₃ from the Materials Project. These energies put the crystal 4 meV per atom above its competing phases of other formulas, which is within the functional's error, so it is taken as level with them, which narrows the chemical potentials' range or fixes them.", "At a charge of 0 the defect can capture a hole from the valence-band top, which frees 0.92 eV. Its luminescence isn't settled, since its levels aren't, so these numbers are only for information. The atoms then move, by 0.9 amu^½ Å in mass-weighted distance, and give 0.20 eV to phonons, so the emission peaks at 0.73 eV. Of that relaxation, 0.08 eV is the correction for the cell's size, mostly for the ions' polarisation beyond it. The motion and its forces are only those within the cell. By the forces that set off that motion, the phonons' mean energy is 79 meV, and so the Huang–Rhys factor is 2.5. That makes the band 0.29 eV wide at half its height in the cold, and 0.31 eV at 300 K. The two states' parabolas cross 0.67 eV up, which is the classical barrier to capture without light. Any error in HSE06's gap passes into these energies.", "At a charge of −1 at least one starting structure didn't settle, or rearranged the whole cell, and is left out. Where Ir has a partly filled d or f shell, its levels are less sure, since r²SCAN misplaces such a shell.", "These further numbers aren't settled. Another state at a charge of −1 isn't counted, since the whole cell rearranged. If it is counted, then by r²SCAN's own states, at +3, +2, +1, 0 and −1, the uncounted state at a charge of −1 misses being stable by 0.20 eV.", "The remaining notes are on the crystal's structure and ground state.", "In our tests on compounds of Rh, Ir, Pd, Pt or Au with oxygen or a halogen, so narrow a gap in r²SCAN was typically 45 to 65% narrower than HSE06's, which may itself be too wide."], "on_the_method": {"known_error": "This sort of defect wasn't checked systematically, but donors' levels deeper than 0.1 eV were 0.4 eV from measured ones on average, and anion vacancies' 0.6 eV; formation energies were 0.5 eV off for Schottky and Frenkel pairs, nearly all in halides, and a like calculation of neutral oxygen vacancies was 0.8 eV off."}}, "run_times": {"this_property": ["Our DFT code, r²SCAN single point (26 atoms, 30 k-points): 15 s on 4 vCPUs (Intel Xeon).", "Our DFT code, HSE06 single point with band energies (26 atoms, 45 k-points, bands at 3 k-points): 7.9 min on 16 vCPUs (Intel Xeon).", "Our DFT code, r²SCAN single point with band energies (26 atoms, 60 k-points, bands at 4 k-points): 13 s on 16 vCPUs (Intel Xeon).", "Our DFT code, r²SCAN DFPT Γ-point phonons, permittivity and Born charges with their ground state (26 atoms, 60 k-points, further k-points of its own for the field's response): 5.2 min on 16 vCPUs (Intel Xeon).", "pydefect, finite-size charge corrections, 26 runs: 2 to 4 s each on 4 vCPUs (AMD EPYC), summing to 75 s.", "Its runs, timed or not, include those on the perfect crystal, and any on an element, but not those behind its hull of competing phases."]}}